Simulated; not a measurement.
{"material": "amorphous Al₀.₈B₀.₂O₁.₅ on GaN", "family": "amorphous insulators on GaN and silicon carbide", "design": {"channel": "GaN", "host": "Al", "guest": "B", "share": 0.2, "nitrogen": 0}, "what": "band alignment of amorphous Al₀.₈B₀.₂O₁.₅ on GaN(0001)", "method": "The line-up is the mean of 10 stacks in r²SCAN, and the insulator's edges are the median of 6 vibrating cells in dielectric-dependent PBE0. All were quenched with the learned potential PET-MAD. The channel's edges are HSE06's, with spin–orbit coupling. The code is our DFT code, but for the channel's lattice and spin–orbit shift and the permittivity, which are VASP's. The interfaces are abrupt, with no interlayer. A stack has a gap if r²SCAN gives it over 0.3 eV at its one k-point. The others are averaged in, and the barriers are unsound if they are the majority. VASP is version 6.6.1, in our patched build r9 for the channel, and our patched build r10 for the permittivity. Stacks and cells of the glass are tested by their structures, with limits of our own, and those that fail are left out of the means. A stack fails if no chain of bonds leads through its insulator, if it holds a molecule of N₂, or if it partly crystallised. A cell of the glass fails for either of the last two reasons, and also counts as partly crystallised if neighbouring cations' bond-order vectors q₆ overlap by over 0.5 on average. One with a bond between two anions is also run in r²SCAN on 2×2×2 k-points, and fails unless it has a gap of at least 0.5 eV there. Any that fail several tests are counted under only one. The method's own check against measurements was made without these tests. PET-MAD gives forces in two ways, as the gradient of its energy and by a quicker direct prediction, which needn't agree with it. The glass alone was quenched with the gradient. The stacks, and the glasses in the method's own check against measurements, were quenched with the direct forces. On average, the middles of the stacks' films are 97% as dense as the glass. The optical permittivity is from r²SCAN in VASP.", "check_against_measurements": {"summary": "Barriers for holes were compared with 18 photoemission values from three groups, mostly of simple oxides on GaN. A change of insulator within one group's values was 0.63 eV off, against 1.03 eV for predicting no change, but among the metal oxides alone it was hardly better than predicting no change. Barriers for electrons failed the same check (1.6 eV off, no better than no change), and oxynitrides, the interface's own dipole and the other properties are unchecked.", "properties": {"barrier for holes": {"bar": "missed, with an error in a change of 0.63 eV, where 0.5 was allowed and predicting no change gives 1.03", "least_change_taken_as_resolved": "0.65 eV"}}, "failed": {"barrier for electrons": "an error in a change of 1.63 eV, against a bar of 0.50 and 1.60 for predicting no change"}}, "known_limit": "Against 12 measured cases on GaN and SiC, ten of this method's conduction edges were within about 0.8 eV, as often high as low. MgO's was about 3 eV too low, and that of an oxide of Al and Ti 1.5 eV too high. So a change in the barrier for electrons between insulators was no better than predicting none.", "caveats": ["By our own rule, a cell is partly crystallised if its cations' strongest Bragg peak is over half a perfect crystal's. Glassy ones have 0.15 to 0.4 of it, and some lie between.", "The hybrid's gaps of these glasses can miss those of real films by about 2 eV either way. Silica's is 9.9 eV against a measured 8.9 (Afanas'ev and Stesmans, 2000), and MgO's barriers on GaN are 2.3 eV for holes and 0.1 for electrons, against a measured 1.2 and 2.8 (Supardan and colleagues, 2019)."], "against_photoemission": "This very pair wasn't compared. In the check's Al₂O₃ on GaN, the insulator's conduction edge over the channel's valence edge is 0.13 eV above the median of 3 series of measurements (whose values span 0.8 eV), and the barrier for holes is within 0.1 eV of the median of 2 series of measurements (whose values span 0.8 eV). This design may miss by another amount.", "percent_of_stacks_with_a_gap": 100.0, "channel_gap_ev": 3.154, "values": {"electron_barrier_ev": 3.022, "hole_barrier_ev": 1.272, "insulator_gap_ev": 7.448, "density_g_cm3": 2.588, "optical_permittivity": 2.469}, "standard_errors_of_sampling": {"electron_barrier_ev": 0.128, "hole_barrier_ev": 0.159, "insulator_gap_ev": 0.108, "density_g_cm3": 0.052, "optical_permittivity": 0.03}, "tests_of_the_structures": {"stacks": {"calculated": 10, "passed": 10}, "cells_of_the_glass": {"calculated": 6, "passed": 6}}, "definitions": "The barrier for holes is the channel's valence edge less the insulator's, and that for electrons is the insulator's conduction edge less the channel's. By our own rule, the glass's valence edge passes over one filled level for every 20 anions, which in oxides usually puts it 0.2 to 0.7 eV under the highest, and with nitrogen can put it further. Its conduction edge passes over up to as many empty levels that are spread over fewer than ten atoms.", "run_times": ["r²SCAN and HSE06 on the channel's crystal in our DFT code (4 atoms): 11 s on 16 vCPUs (Intel Xeon).", "melt and quench of the insulator on the channel with PET-MAD, 10 runs (302 atoms): 842 to 2,410 s each on 16 vCPUs (AMD EPYC, Intel Xeon).", "r²SCAN relaxation of the stack in our DFT code, 10 runs (392 atoms): 344 to 1,268 s each on 16 vCPUs (AMD EPYC, Intel Xeon).", "melt, quench and vibrations of the glass with PET-MAD, on its energy's gradient, 6 runs (125 atoms): 3,114 to 3,451 s each on 4 vCPUs (Intel Xeon).", "r²SCAN relaxation of the glass in our DFT code, 6 runs (125 atoms): 137 to 640 s each on 16 vCPUs (AMD EPYC, Intel Xeon).", "levels of the glass in our DFT code, once with HSE06 and twice with dielectric-dependent PBE0, 6 runs (125 atoms): 153 to 411 s each on 16 vCPUs (AMD EPYC, Intel Xeon)."]}